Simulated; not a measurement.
{"formula": "Ba2PdPtIn4", "space_group": "Amm2", "property": "electron–phonon coupling and superconductivity", "method": {"name": "Harmonic phonons and their coupling to the electrons by linear response in r²SCAN, without spin–orbit coupling, and then the isotropic Eliashberg equations, with an assumed μ* of 0.13, the conventional value (arXiv:cond-mat/9604124), which we take at the phonons' root mean square energy", "program": "dft", "known_error": "In our tests on 39 superconductors it gave 0.3 to 5.5 times the measured transition temperature, and typically 1.3 times, on 20 its λ was typically 1.5 times the value inferred from experiment, and a few metals that hardly superconduct, or don't, got transitions of up to 12 K."}, "notes": ["The mesh of phonons stands for a supercell 12 Å wide. The electrons' smearing of 0.4 eV, with which the phonons were calculated, can hide a weak charge-density wave. For the sums over the Fermi surface, the phonons and their coupling were interpolated onto a much denser mesh.", "Spin–orbit coupling is left out, which may matter with Pt.", "A transition temperature of zero means that none was found down to 0.1 K."], "caution": "Some of these results are doubtful; see the notes after them.", "structure": {"cell": {"a": 8.077, "b": 4.546, "c": 11.853}, "sites": [["Ba", "2a", 0, 0, 0], ["Ba", "2b", 0.5, 0, 0.0973], ["Pd", "2a", 0, 0, 0.2722], ["Pt", "2b", 0.5, 0, 0.8229], ["In", "4c", 0.1933, 0, 0.7152], ["In", "4c", 0.3075, 0, 0.3804]], "relaxed_in": "r²SCAN", "starting_structure": "a calculated one from the Open Quantum Materials Database"}, "values": {"electron_phonon_coupling_lambda": 0.36, "lambda_by_the_element_that_moves": {"Ba": 0.1, "Pd": 0.04, "Pt": 0.05, "In": 0.16}, "three_lowest_branches_share_of_lambda_percent": 28, "most_strongly_coupled_share_of_the_zone_that_gives_half_of_lambda_percent": 45, "superconducting_temperature_K": 0.0, "superconducting_temperature_at_other_mu_star_K": {"0.10": 0.19, "0.16": 0}, "superconducting_temperature_anisotropic_K": 0.0, "sommerfeld_coefficient_with_phonon_enhancement_mJ_per_K2_per_mol_of_formula_units": 10, "states_of_both_spins_at_fermi_level_per_eV_per_atom": 0.4, "plasma_energy_eV": 3.7, "root_mean_square_fermi_speed_1e6_m_per_s": 0.6, "coupling_weighted_logarithmic_mean_phonon_energy_meV": 8.4, "coupling_weighted_root_mean_square_phonon_energy_meV": 10, "lambda_times_mean_square_phonon_energy_meV2": 37, "phonon_energy_below_which_half_of_lambda_lies_meV": 8.8, "highest_phonon_energy_meV": 20}, "ground_state": {"method": "r²SCAN", "program": "dft", "energy_above_hull_meV_per_atom": 3, "magnetic_order": "none"}, "notes_on_the_results": {"notes": ["With an eighth of the points on the mesh for the Fermi surface, λ comes out within 1%. The full mesh's density of states is within 3% of the converged one. The phonons' own mesh wasn't refined. At q = (0, 0, 1), q = (0, 0.5, 0.5), q = (0.5, 0, 0) and q = (0.5, 0.5, 0.5) in the reciprocal axes of the cell that is given, where a distortion would double the primitive cell, the phonons are merely interpolated, so an instability there could be missed."]}, "run_times": {"this_property": ["r²SCAN single point, 2 runs (8 atoms): 12 s (48 k-points) and 52 s (480 k-points) on 4 vCPUs (Intel Xeon).", "r²SCAN relaxation, 2 runs (8 atoms, 5 steps): 13 s (192 k-points) and 37 s (480 k-points) on 16 vCPUs (Intel Xeon).", "r²SCAN DFPT electron–phonon coupling with its ground state, Boltzmann resistivity and Eliashberg equations (8 atoms, 162 k-points, 6-point q-mesh, 3,072-point fine k- and q-mesh): 54 min on 60 vCPUs (Intel Xeon).", "Together these used 54 vCPU-hours."]}}